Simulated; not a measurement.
{"formula": "Ba2NiTe2F2", "space_group": "P-4m2", "property": "relaxed structure and formation energy", "method": {"name": "r²SCAN", "program": "dft", "known_error": "On magnetic metals in our tests, it missed measured formation enthalpies by 0.08 eV per atom and volumes by 2% on average. Its competing phases and elements may have used any of our builds. Put on one zero, their energies agreed within 0.13 meV per atom in nine of ten, but about one magnetic run in fifty ended in another state."}, "notes": ["The values with spin–orbit coupling rest on a further run, with no atom moved and the spins started along c. All the others leave it out.", "The hull is built from a list of measured and predicted phases of these elements, in the same method. Most of those were relaxed by a learned potential and then loosely by DFT, which in a few left the potential's cell as it was.", "In our tests the cohesive energies of 22 transition metals missed by 0.4 eV per atom on average, and a compound carries its elements' errors in proportion.", "The states at the Fermi level are averaged over about 0.1 eV.", "A label such as F1 counts that element's sites, in the structure's order.", "Our list of phases has no other structure of this formula, so none was compared."], "caution": "Some of these results are doubtful; see the notes after them.", "values": {"formation_energy_eV_per_atom": -2.394, "energy_above_hull_meV_per_atom": 65, "cohesive_energy_eV_per_atom": 4.54, "band_gap_eV": 0.0, "states_at_fermi_level_per_eV_per_atom": 0.42, "unenhanced_sommerfeld_coefficient_mJ_per_K2_per_mol_of_atoms": 1.0, "density_g_per_cm3": 5.95, "volume_Å3_per_atom": 24.97, "magnetic_order": "antiferromagnetic", "kind_of_order_is_decided_in_this_method": true, "net_moment_μB_per_formula_unit": 0.0, "formation_energy_with_spin_orbit_eV_per_atom": -2.392, "band_gap_with_spin_orbit_eV": 0.0, "states_at_fermi_level_with_spin_orbit_per_eV_per_atom": 0.43, "dimensions_of_bonding": 3, "is_polar": false, "nearest_neighbours_Å": {"Ni–Te": 2.52, "Ba–F": 2.67}, "neighbours": {"Ba": "4 F at 2.67 Å and 4 Te at 3.61 Å [BaF₄Te₄ square antiprism; 1 more Te at 4.07 Å]", "Ni": "4 Te at 2.52 Å [NiTe₄ tetrahedron, angles 102 to 125°]", "Te": "2 Ni at 2.52 Å (125° apart) and 4 Ba at 3.61 Å", "F1": "4 Ba at 2.67 Å", "F2": "4 Ba at 2.67 Å"}, "shortest_distances_of_other_pairs_Å": {"Ba–Ni": 3.67}, "lowest_mixture_of_other_formulas": [{"formula": "Ba2TeF2", "space_group": "I4/mmm", "share_of_atoms": 0.714, "formation_energy_eV_per_atom": -3.363, "structure_is_from": "Alexandria"}, {"formula": "Ni3Te4", "space_group": "Fd-3m", "share_of_atoms": 0.167, "formation_energy_eV_per_atom": -0.221, "structure_is_by_analogy": true}, {"formula": "Ni3Te2", "space_group": "R32", "share_of_atoms": 0.119, "formation_energy_eV_per_atom": -0.162, "structure_is_by_analogy": true}], "energy_above_that_mixture_meV_per_atom": 65}, "structure": {"cell": {"a": 4.48, "c": 8.71}, "sites": [["Ba", "2g", 0, 0.5, 0.3336], ["Ni", "1a", 0, 0, 0], ["Te", "2g", 0, 0.5, 0.8664], ["F", "1c", 0.5, 0.5, 0.5], ["F", "1d", 0, 0, 0.5]], "relaxed_in": "r²SCAN", "before_relaxation": {"source": "a calculated one from the Open Quantum Materials Database", "space_group": "P-4m2", "cell": {"a": 4.483, "c": 8.621}, "sites": [["Ba", "2g", 0, 0.5, 0.3283], ["Ni", "1a", 0, 0, 0], ["Te", "2g", 0, 0.5, 0.8705], ["F", "1c", 0.5, 0.5, 0.5], ["F", "1d", 0, 0, 0.5]]}}, "notes_on_the_results": {"notes": ["DFT reaches this structure both by itself and after a learned potential has taken the relaxation's first steps. No distortion of lower symmetry was looked for, except any that an order of spins or orbitals brings, so the crystal may be unstable against one.", "Through its 4 Te and 4 F, Ba shares faces with 4 Ba, edges with 4 Ba and 2 Ni, and corners with 4 Ba and 4 Ni. Through its 4 Te, Ni shares edges with 4 Ba, and corners with 8 Ba and 4 Ni (Ni–Te–Ni 125°).", "The formation energy is relative to bcc Ba, ferromagnetic fcc Ni, trigonal Te and F₂ molecules.", "The Ni₃Te₂ in the mixture lies 14 meV per atom below a measured form, which is in space group P2_1/m (COD 1533591).", "Only some starts reach its moments, and DFT often gives such a metal moments that the real one lacks, so this one's may not be real."]}, "run_times": {"relaxation_and_ground_state": ["The learned potential PET-OMat, first guess at the structure, which DFT may not use (7 atoms): 9 s on 4 vCPUs (AMD EPYC).", "r²SCAN single point, 17 runs: from 10 s (7 atoms, 196 k-points, light settings) to 34 s (14 atoms, 98 k-points, spin-polarised, light settings) on 4 vCPUs (AMD EPYC), summing to 5.1 min.", "r²SCAN single point, 5 runs (spin-polarised): from 16 s (14 atoms, 128 k-points, light settings) to 38 s (28 atoms, 128 k-points) on 16 vCPUs (AMD EPYC), summing to 1.9 min.", "r²SCAN relaxation, 8 runs (spin-polarised): from 16 s (7 atoms, 216 k-points, 5 steps) to 62 s (28 atoms, 72 k-points, 6 steps) on 16 vCPUs (AMD EPYC), summing to 3.4 min.", "r²SCAN relaxation, 2 runs (7 atoms, 100 k-points, spin-polarised, 5 steps): 25 to 28 s each on 4 vCPUs (AMD EPYC).", "r²SCAN single point with band energies (14 atoms, 256 k-points, bands at 72 k-points, spin-polarised): 42 s on 16 vCPUs (AMD EPYC).", "r²SCAN single point with density of states (14 atoms, 64 k-points, 512-point k-mesh for the density of states, spin-polarised): 30 s on 16 vCPUs (AMD EPYC).", "r²SCAN+SOC single point with density of states (14 atoms, 64 k-points, 512-point k-mesh for the density of states): 51 s on 16 vCPUs (AMD EPYC).", "Together these used 2.4 vCPU-hours."]}}